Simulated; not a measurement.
{"formula": "MgGa2TeO6", "space_group": "C2/c", "property": "orbital make-up of the electronic states", "method": {"name": "r²SCAN, with Löwdin's projections of the states", "program": "our DFT code", "known_error": "In our tests on 61 crystals, our DFT code and VASP agreed within 0.05 eV on a centre and 1 point on a share nine times in ten, but another choice of orbitals often changes a share by 10 to 60% of itself, and typically moves a centre by 0.1 eV, or by 0.3 for an early metal's d and 0.7 for a metal's p."}, "notes": ["Our DFT code projects the states on free atoms' orbitals, made orthogonal by Löwdin's method, and our own script averages over energy, so counts and shares are approximate.", "A shell's centre is the mean energy of the middle 80% of its filled states, over all its element's atoms, and its marks are the means around their 10% and 90% points. Its count includes its share of the bonds, so a formally empty shell has one too.", "What a shell has below the lowest energy that is counted, as in the 2s bands of N, O and F, is left out, so its count can be short.", "Energies are from the valence-band top, and states are counted down to −12 eV, or −17 for Ga 4s and Te 5s. A shell may have gaps between its marks, so its centre is a mean and needn't be a level. Weight in a distant band can pull a mark far out, and the centre too.", "The shares of the highest filled and the lowest empty state are means over any states that are degenerate with them. Those within 0.3 eV can differ, since a flatter band nearby can outweigh that state.", "The rest of the states lies in shells that aren't named, such as most elements' outer s, or in no orbital, as between the atoms. Most metals' empty p shells aren't projected on, so their neighbours' counts and shares take in part of that weight.", "These states are calculated without spin–orbit coupling, which would split Te 5p.", "The remaining notes are on the crystal's structure and ground state.", "The gap in r²SCAN is typically 20 to 30% too narrow, by our tests."], "values": {"filled_shells": {"Ga 4s": {"electrons_per_atom": 0.5, "centre_eV": -6.1, "lower_mark_eV": -7.8, "upper_mark_eV": -4.0}, "Ga 4p": {"electrons_per_atom": 0.8, "centre_eV": -3.99, "lower_mark_eV": -6.1, "upper_mark_eV": -2.0}, "Te 5s": {"electrons_per_atom": 1.5, "centre_eV": -8.47, "lower_mark_eV": -11.0, "upper_mark_eV": -0.2}, "Te 5p": {"electrons_per_atom": 1.8, "centre_eV": -4.92, "lower_mark_eV": -6.5, "upper_mark_eV": -1.4}, "O 2p": {"electrons_per_atom": 5.0, "centre_eV": -3.07, "lower_mark_eV": -6.0, "upper_mark_eV": -1.1}}, "shares_within_0.3_eV_of_the_valence_band_top_percent": {"O 2p": 72, "Te 5s": 14, "Te 5p": 8, "Ga 4p": 2, "the rest": 4}, "shares_within_0.3_eV_of_the_conduction_band_bottom_percent": {"Te 5p": 42, "O 2p": 20, "Ga 4s": 16, "Ga 4p": 3, "the rest": 18}, "shares_of_the_highest_filled_state_percent": {"O 2p": 73, "Te 5s": 15, "Te 5p": 7, "Ga 4p": 1, "the rest": 3}, "shares_of_the_lowest_empty_state_percent": {"Te 5p": 45, "O 2p": 20, "Ga 4s": 16, "Ga 4p": 1, "the rest": 17}}, "structure": {"cell": {"a": 10.369, "b": 8.609, "c": 5.509, "beta": 103.03}, "sites": [["Mg", "4e", 0, 0.0926, 0.25], ["Ga", "8f", 0.2126, 0.4009, 0.2628], ["Te", "4e", 0, 0.7174, 0.25], ["O", "8f", 0.0994, 0.1075, 0.6406], ["O", "8f", 0.1173, 0.2358, 0.1021], ["O", "8f", 0.1658, 0.4303, 0.559]], "relaxed_in": "r²SCAN", "starting_structure": "a calculated one from the Alexandria database"}, "ground_state": {"method": "r²SCAN", "program": "our DFT code", "energy_above_hull_meV_per_atom": 57, "magnetic_order": "none"}, "run_times": {"this_property": ["Our DFT code, r²SCAN single point with density of states (20 atoms, 80 k-points, 891-point k-mesh for the density of states): 40 s on 16 vCPUs (AMD EPYC)."]}}